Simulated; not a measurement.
{"material": "amorphous SiO₂/largely crystalline HfO₂ with an oxide layer of 75% Sn and 25% Li", "family": "dipole layers between amorphous silica and largely crystalline hafnia", "design": {"dopant": "Sn", "codopant": "Li", "share": 25}, "added_cations_1e14_per_cm2": {"Li": 1.81, "Sn": 5.44}, "method": "Learned potentials made this structure. NEP89 quenched the two films, and PET-MAD relaxed them, and then, with every mass set to 25 u, melted the middle of the stack at 5000 K, held it at 3200 K for 4.5 ps, cooled it to 1400 K in 9 ps and then to 100 K, and relaxed it. r²SCAN at 500 eV (PAW, Γ point, dipole correction) then relaxed it for up to 12 steps, towards 0.12 eV/Å. Atoms tagged 0 stayed where the potentials put them, and those tagged 2 moved as one body. The undoped stacks' and crystalline oxides' values were calculated beforehand in the DFT code, with the same PAW files. A threshold shift is the vacuum step of a blank, which is the same stack with a layer of HfO₂, less this stack's.", "check_against_measurements": "This method missed its check: for six elements, differences between mean shifts were 0.32 V off, where 0.25 was allowed and predicting no change gives 0.44. That supports a large change's direction, and not its size. The other quantities are unchecked. No measured shift was compared for Li. No measured shift was compared for Sn.", "limits": "There is no silicon channel, gate metal or fixed charge, and the layer was put at the interface by hand. The potentials have no explicit long-range electrostatics. PET-MAD's energies favour large dipoles more than r²SCAN's do, so it probably exaggerates differences between layers. The slab's free faces can set its gap. The melt's height is fixed by an assumed volume for each oxide, which the added thickness mostly repeats.", "note": "This is one small glass. Its step scatters from glass to glass by 0.6 to 1.2 V, depending on the layer, so only the mean of many is a prediction. A state's shares are as the DFT code divides it among the atoms, and another division would give other shares.", "zero_of_the_shifts": "The blank only adds HfO₂ to HfO₂, which should shift nothing, yet its vacuum step lies 0.26 ± 0.05 V from that of the stack with no layer, for an unknown cause. So the zero of these shifts is unsure by about that much, and those from the blank were mostly more negative than the measured ones.", "threshold_shift_of_all_cells_V": {"mean": -0.307, "standard_error": 0.076, "cells": 122, "mean_from_the_stack_with_no_layer": -0.059}, "left_out_of_the_mean_because": "the gap was under 0.2 eV", "r2SCAN": {"vacuum_step_hafnia_less_silica_eV": -1.428, "slab_gap_eV": 0.01, "highest_filled_state_shares": {"O": 0.96, "Si": 0.01, "Hf": 0.03, "Sn": 0.01, "Li": 0.0}, "lowest_empty_state_shares": {"O": 0.96, "Si": 0.01, "Hf": 0.03, "Sn": 0.01, "Li": 0.0}, "threshold_shift_V": -0.194, "largest_force_left_eV_per_angstrom": 0.071, "dopants": {"Li": {"effective_coordination_number": 3.58, "oxygen_bond_angstrom": 2.059, "share_of_its_oxygens_on_Si": 0.38, "share_of_its_oxygens_on_Hf": 0.75}, "Sn": {"effective_coordination_number": 4.6, "oxygen_bond_angstrom": 2.027, "share_of_its_oxygens_on_Si": 0.52, "share_of_its_oxygens_on_Hf": 0.64}}, "Si_O_Si_bridges": 37, "oxygens_on_one_Si": 22, "O_O_bonds": 0}, "structure_from_the_learned_potentials": {"cell_angstrom": [10.5, 10.5, 29.0], "elements": "O Si O Si O O O Si Si Si Si O O O O O O O Si O O O O O O O O Si Si O O O Si Si Si Si O O O O O Si O Si Si O O Si O O O Si Si Si O O Si O O O O O O O O O O Si Si O O Si O O O O Hf O Hf O Hf O O O O O O O Hf O O O O Hf O Hf Hf Hf Hf Hf O O O O O O O O Hf Hf O O O O O O O O Hf Hf O O Hf O Hf O O Hf O Hf O Hf O O Hf O Hf O Hf Hf O Hf O O O O Sn O O O O Sn O O Li Sn O Sn O Sn Li O O Sn O", "tags": "111000110111011110001100110111010010110011110001111000000001000001000001122112111111121221121221221122221211112111222112122222222112112122121122111111111111111111111", "positions_angstrom": [[1.3, 2.621, 17.443], [4.873, 4.239, 13.282], [6.422, 2.737, 9.802], [8.991, 2.382, 6.44], [5.299, 9.043, 7.339], [9.316, 6.219, 5.354], [2.502, 8.999, 13.324], [8.956, 2.07, 11.561], [4.609, 7.704, 7.922], [0.662, 6.188, 10.717], [5.651, 9.585, 14.23], [1.784, 9.88, 10.212], [9.418, 9.768, 7.701], [0.872, 4.998, 11.772], [7.189, 5.291, 9.898], [3.686, 6.83, 11.896], [4.15, 5.284, 9.743], [3.86, 3.095, 8.227], [1.38, 1.75, 6.799], [6.755, 5.609, 5.346], [1.99, 1.138, 13.775], [4.457, 7.784, 9.528], [10.026, 8.776, 5.353], [5.055, 3.831, 6.087], [5.773, 9.154, 12.698], [8.574, 1.301, 10.153], [8.08, 2.36, 7.794], [3.542, 6.697, 10.329], [2.734, 3.372, 17.264], [0.027, 2.278, 11.697], [10.437, 7.407, 7.552], [8.271, 1.2, 12.747], [5.292, 5.45, 6.02], [2.692, 6.386, 6.371], [2.538, 0.704, 9.543], [8.342, 5.941, 8.98], [5.736, 4.378, 11.918], [9.809, 5.892, 9.807], [0.071, 2.704, 6.712], [8.96, 0.892, 5.735], [1.866, 4.002, 9.617], [1.841, 10.095, 14.274], [8.192, 3.523, 11.548], [0.577, 9.193, 11.098], [9.948, 10.167, 6.203], [8.339, 5.241, 7.539], [8.464, 3.611, 5.521], [7.419, 1.636, 9.078], [0.0, 10.078, 12.284], [0.592, 7.594, 11.645], [4.992, 0.57, 14.539], [4.161, 2.634, 6.705], [5.199, 0.071, 7.854], [8.218, 5.172, 5.92], [0.951, 0.298, 6.201], [2.693, 2.35, 6.033], [10.4, 7.28, 5.921], [2.547, 5.174, 7.464], [3.906, 0.121, 8.832], [9.95, 8.945, 9.976], [8.208, 7.57, 8.82], [5.4, 6.366, 7.387], [3.919, 6.022, 5.337], [6.625, 0.3, 8.562], [1.715, 1.569, 8.362], [2.822, 1.685, 10.798], [4.995, 1.237, 6.728], [9.597, 8.398, 8.551], [3.162, 4.442, 8.792], [3.12, 7.67, 7.265], [1.366, 6.71, 5.519], [6.84, 3.971, 10.79], [3.375, 3.468, 12.967], [2.049, 9.781, 23.659], [2.05, 6.284, 23.663], [2.701, 4.788, 16.435], [4.305, 5.378, 19.165], [2.047, 2.781, 23.66], [9.035, 10.155, 13.751], [0.344, 6.192, 20.07], [5.13, 0.887, 19.014], [3.308, 3.682, 18.73], [3.19, 0.952, 18.954], [2.881, 6.629, 19.564], [0.302, 9.668, 14.757], [4.454, 4.534, 21.65], [6.274, 1.576, 17.322], [9.704, 4.539, 21.649], [3.2, 8.032, 23.235], [5.099, 9.667, 17.708], [0.878, 9.85, 20.072], [9.707, 8.031, 21.65], [2.278, 7.489, 15.878], [3.196, 1.032, 23.232], [6.975, 1.034, 21.846], [0.683, 9.059, 16.733], [0.614, 9.782, 22.13], [5.865, 6.283, 22.134], [6.007, 8.106, 18.875], [1.387, 7.897, 19.628], [9.7, 1.038, 21.647], [1.729, 4.534, 21.845], [9.74, 9.786, 23.598], [9.738, 2.786, 23.6], [9.121, 2.818, 18.386], [9.742, 6.283, 23.605], [7.565, 7.885, 17.782], [5.616, 4.665, 17.676], [3.164, 7.144, 13.796], [7.068, 3.46, 18.158], [6.979, 4.535, 21.844], [7.107, 10.025, 14.846], [0.672, 2.772, 20.033], [0.18, 0.38, 17.435], [4.45, 1.033, 21.65], [7.301, 6.283, 23.663], [4.491, 9.784, 23.607], [4.662, 7.064, 17.69], [9.871, 2.474, 16.519], [8.446, 1.034, 23.231], [2.228, 8.925, 18.075], [4.491, 6.281, 23.603], [8.45, 8.032, 23.234], [1.734, 8.033, 21.844], [3.196, 4.531, 23.234], [7.298, 2.785, 23.661], [6.981, 8.032, 21.846], [5.861, 2.784, 22.133], [7.3, 9.782, 23.66], [1.262, 1.072, 19.076], [8.239, 5.18, 18.813], [5.862, 9.782, 22.134], [5.966, 9.835, 19.996], [0.08, 5.244, 17.661], [0.611, 2.784, 22.13], [5.837, 6.412, 20.0], [8.448, 4.534, 23.233], [1.725, 1.033, 21.843], [10.064, 4.381, 19.482], [0.613, 6.284, 22.134], [6.043, 2.616, 19.742], [6.879, 1.652, 15.431], [4.456, 8.039, 21.652], [4.488, 2.783, 23.602], [8.888, 1.112, 15.365], [1.978, 6.672, 9.84], [7.077, 7.826, 11.873], [2.503, 10.073, 15.79], [5.504, 3.047, 14.26], [0.084, 3.845, 15.314], [1.481, 6.172, 13.946], [0.968, 5.587, 15.781], [10.328, 8.081, 18.294], [3.677, 2.402, 16.347], [10.349, 7.294, 13.46], [3.617, 2.01, 14.447], [4.762, 8.396, 14.958], [1.71, 3.22, 11.415], [8.548, 8.308, 13.195], [3.732, 8.628, 16.744], [4.759, 5.471, 16.192], [4.614, 5.58, 14.134], [10.026, 7.144, 15.886], [9.07, 6.666, 17.653], [7.83, 3.27, 16.189]]}, "structure_after_r2SCAN": {"cell_angstrom": [10.5, 10.5, 29.0], "elements": "O Si O Si O O O Si Si Si Si O O O O O O O Si O O O O O O O O Si Si O O O Si Si Si Si O O O O O Si O Si Si O O Si O O O Si Si Si O O Si O O O O O O O O O O Si Si O O Si O O O O Hf O Hf O Hf O O O O O O O Hf O O O O Hf O Hf Hf Hf Hf Hf O O O O O O O O Hf Hf O O O O O O O O Hf Hf O O Hf O Hf O O Hf O Hf O Hf O O Hf O Hf O Hf Hf O Hf O O O O Sn O O O O Sn O O Li Sn O Sn O Sn Li O O Sn O", "tags": "111000110111011110001100110111010010110011110001111000000001000001000001122112111111121221121221221122221211112111222112122222222112112122121122111111111111111111111", "positions_angstrom": [[1.516, 2.61, 17.445], [4.964, 4.237, 13.274], [6.435, 2.719, 9.804], [8.991, 2.382, 6.44], [5.299, 9.043, 7.339], [9.316, 6.219, 5.354], [2.678, 9.013, 13.279], [8.981, 2.07, 11.568], [4.609, 7.704, 7.922], [0.694, 6.204, 10.715], [5.827, 9.593, 14.189], [1.798, 9.871, 10.169], [9.418, 9.768, 7.701], [0.975, 5.032, 11.812], [7.203, 5.278, 9.895], [3.775, 6.802, 11.873], [4.165, 5.262, 9.741], [3.86, 3.095, 8.227], [1.38, 1.75, 6.799], [6.755, 5.609, 5.346], [2.136, 1.143, 13.83], [4.483, 7.78, 9.527], [10.026, 8.776, 5.353], [5.055, 3.831, 6.087], [5.95, 9.165, 12.659], [8.585, 1.294, 10.17], [8.08, 2.36, 7.794], [3.58, 6.684, 10.31], [2.958, 3.342, 17.242], [0.054, 2.316, 11.714], [10.437, 7.407, 7.552], [8.343, 1.205, 12.792], [5.292, 5.45, 6.02], [2.692, 6.386, 6.371], [2.545, 0.705, 9.528], [8.342, 5.941, 8.98], [5.765, 4.375, 11.887], [9.824, 5.89, 9.838], [0.071, 2.704, 6.712], [8.96, 0.892, 5.735], [1.864, 4.002, 9.646], [2.015, 10.078, 14.256], [8.211, 3.515, 11.556], [0.614, 9.191, 11.067], [9.948, 10.167, 6.203], [8.339, 5.241, 7.539], [8.464, 3.611, 5.521], [7.433, 1.624, 9.076], [0.088, 10.106, 12.257], [0.646, 7.606, 11.643], [5.167, 0.574, 14.49], [4.161, 2.634, 6.705], [5.199, 0.071, 7.854], [8.218, 5.172, 5.92], [0.951, 0.298, 6.201], [2.693, 2.35, 6.033], [10.4, 7.28, 5.921], [2.547, 5.174, 7.464], [3.906, 0.121, 8.832], [9.948, 8.926, 9.989], [8.208, 7.57, 8.82], [5.4, 6.366, 7.387], [3.919, 6.022, 5.337], [6.625, 0.3, 8.562], [1.715, 1.569, 8.362], [2.839, 1.67, 10.802], [4.995, 1.237, 6.728], [9.597, 8.398, 8.551], [3.162, 4.442, 8.792], [3.12, 7.67, 7.265], [1.366, 6.71, 5.519], [6.868, 3.953, 10.773], [3.462, 3.464, 13.0], [2.418, 9.762, 23.638], [2.419, 6.264, 23.643], [2.926, 4.695, 16.325], [4.604, 5.366, 19.131], [2.416, 2.762, 23.639], [9.191, 10.155, 13.75], [0.705, 6.141, 20.06], [5.399, 0.862, 18.99], [3.514, 3.732, 18.699], [3.449, 0.95, 18.956], [3.21, 6.674, 19.55], [0.483, 9.624, 14.724], [4.823, 4.514, 21.629], [6.517, 1.547, 17.311], [10.073, 4.52, 21.628], [3.569, 8.013, 23.214], [5.296, 9.619, 17.721], [1.193, 9.831, 20.061], [10.076, 8.012, 21.63], [2.517, 7.384, 15.82], [3.565, 1.012, 23.212], [7.344, 1.015, 21.826], [0.874, 9.041, 16.696], [0.983, 9.762, 22.109], [6.234, 6.264, 22.114], [6.26, 8.102, 18.868], [1.646, 7.886, 19.587], [10.07, 1.019, 21.626], [2.098, 4.514, 21.824], [10.109, 9.766, 23.577], [10.107, 2.766, 23.579], [9.394, 2.788, 18.37], [10.111, 6.264, 23.585], [7.804, 7.854, 17.771], [5.878, 4.62, 17.656], [3.369, 7.174, 13.757], [7.348, 3.42, 18.137], [7.348, 4.515, 21.823], [7.267, 10.012, 14.85], [0.976, 2.752, 20.028], [0.409, 0.346, 17.414], [4.819, 1.014, 21.629], [7.67, 6.264, 23.642], [4.86, 9.765, 23.587], [4.923, 7.009, 17.656], [10.09, 2.43, 16.482], [8.815, 1.014, 23.211], [2.441, 8.865, 18.002], [4.86, 6.261, 23.582], [8.819, 8.013, 23.213], [2.103, 8.013, 21.823], [3.566, 4.512, 23.213], [7.667, 2.766, 23.64], [7.35, 8.012, 21.825], [6.23, 2.765, 22.113], [7.669, 9.762, 23.64], [1.521, 1.057, 19.037], [8.532, 5.149, 18.791], [6.231, 9.763, 22.114], [6.288, 9.829, 19.978], [0.376, 5.252, 17.641], [0.98, 2.764, 22.11], [6.14, 6.396, 19.983], [8.817, 4.514, 23.212], [2.094, 1.013, 21.822], [10.379, 4.355, 19.439], [0.982, 6.265, 22.113], [6.331, 2.585, 19.744], [7.082, 1.637, 15.396], [4.825, 8.019, 21.632], [4.857, 2.763, 23.581], [9.088, 1.061, 15.365], [2.013, 6.666, 9.84], [7.239, 7.789, 11.897], [2.689, 9.996, 15.764], [5.63, 3.073, 14.262], [0.294, 3.808, 15.279], [1.638, 6.191, 13.896], [1.189, 5.536, 15.746], [10.556, 8.051, 18.289], [3.885, 2.307, 16.383], [10.436, 7.308, 13.499], [3.784, 2.004, 14.467], [4.946, 8.394, 14.915], [1.769, 3.203, 11.448], [8.686, 8.302, 13.223], [3.957, 8.569, 16.716], [4.966, 5.396, 16.142], [4.759, 5.594, 14.116], [10.237, 7.108, 15.855], [9.314, 6.639, 17.624], [8.067, 3.234, 16.165]]}, "run_times": ["melt and quench of 2 cells with the learned potential PET-MAD, 64 runs (165 atoms): 2,043 to 7,352 s each on 4 vCPUs (AMD EPYC, Intel Xeon).", "r²SCAN relaxation, 126 runs (165 atoms): 115 to 735 s each on 16 vCPUs (AMD EPYC, Intel Xeon).", "HSE06 single point, 3 runs (165 atoms): 440 to 572 s each on 16 vCPUs (AMD EPYC)."]}